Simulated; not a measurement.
{"formula": "MnRh", "space_group": "Pm-3m", "property": "pair of antisites", "of": {"defect": "Mn and Rh on each other's sites", "charge": 0}, "method": {"name": "r²SCAN supercell, relaxed in a fixed cell", "program": "dft", "known_error": "It wasn't checked against measurement; in our tests larger cells changed it by up to 0.52 eV, and may change it by more where the two atoms aren't neighbours or leave their sites."}, "notes": ["Those differ slightly, which adds to the error of any difference between the runs, and can by itself fail a check.", "Two nearby atoms of unlike elements, from among Mn and Rh, were exchanged in an antiferromagnetic supercell of 56 atoms that repeats every 9.6 Å, and all atoms were relaxed in the fixed cell.", "The remaining notes are on the crystal's structure and ground state.", "r²SCAN can give a metal moments that are too large, or that the real one lacks, and can choose the wrong order.", "r²SCAN's large moments on Mn made several metals' volumes over 5% too large in our tests."], "caution": "The crystal's structure or ground state is in some doubt; see the notes after the results.", "values": {"energy_to_exchange_two_nearby_atoms_eV": 1.78}, "structure": {"cell": {"a": 3.034}, "sites": [["Mn", "1a", 0, 0, 0], ["Rh", "1b", 0.5, 0.5, 0.5]], "relaxed_in": "r²SCAN", "starting_structure": "a measured one from the Crystallography Open Database"}, "ground_state": {"method": "r²SCAN", "program": "dft", "energy_above_hull_meV_per_atom": 0, "magnetic_order": "antiferromagnetic", "kind_of_order_is_decided_in_this_method": false}, "notes_on_the_results": {"notes": ["The cheapest pair is Mn–Rh (2.63 Å), whose exchange takes 1.78 eV.", "The mean distance to the atoms that were nearest to each site goes from 2.63 to 2.66 Å with Rh on Mn's site (7 Rh and 1 Mn, which end at 2.51 to 2.75 Å) and from 2.63 to 2.66 Å with Mn on Rh's site (1 Rh and 7 Mn, which end at 2.51 to 2.70 Å).", "The exchanged atoms' moments: Mn −3.8 μB, against −3.9 on its own site. Each is counted in a sphere whose size follows the atom's shortest bond, so part of a change can come from that. It has a net moment of 1.19 μB.", "A learned potential (PET-OMat) gave DFT its first guesses, and found no other low minimum by pushing the atoms around this pair, leaving aside any in which it goes back. Also relaxed: another Mn–Rh (2.63 Å), 0.05 eV higher; a third Mn–Rh (2.63 Å), 0.09 eV higher.", "The remaining notes are on the crystal's structure and ground state.", "The magnetic order is undecided, since the lowest states are too close to rank with confidence."]}, "run_times": {"this_property": ["The learned potential PET-OMat, relaxations of a supercell with an antisite pair (56 atoms, 3 defect positions): 23 s on 16 vCPUs (Intel Xeon).", "r²SCAN relaxation in a fixed cell, 3 runs (56 atoms, 3×3×3 k-mesh, spin-polarised): from 1.9 min (5 steps) to 5.8 min (6 steps) on 16 vCPUs (AMD EPYC), summing to 12 min.", "r²SCAN relaxation in a fixed cell (56 atoms, 3×3×3 k-mesh, spin-polarised, 4 steps): 7 s on one H100 GPU.", "r²SCAN single point (56 atoms, 3×3×3 k-mesh, spin-polarised): 36 min on 4 vCPUs (Intel Xeon Platinum 8488C).", "r²SCAN single point, 2 runs (spin-polarised): 22 s (8 atoms, 189 k-points) and 3.1 min (56 atoms, 3×3×3 k-mesh) on 4 vCPUs.", "r²SCAN single point, 5 runs (spin-polarised): from 6 s (8 atoms, 1,225 k-points) to 18 s (56 atoms, 175 k-points) on one H100 GPU, summing to 43 s.", "r²SCAN single point, 4 runs (56 atoms, spin-polarised): from 2.2 min (3×3×3 k-mesh) to 14 min (175 k-points) on 16 vCPUs, summing to 21 min.", "r²SCAN single point (56 atoms, 175 k-points, spin-polarised): 6.7 min on 32 vCPUs (AMD EPYC).", "Together these used 15 vCPU-hours and 50 s of an H100.", "Its runs, timed or not, include those on the perfect crystal."]}}